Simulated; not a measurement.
{"formula": "CsMgMn2I8", "space_group": "R-3", "property": "orbital make-up of the electronic states", "method": {"name": "r²SCAN+U+rVV10 (U = 1.7 eV on Mn), with Löwdin's projections of the states", "program": "our DFT code", "known_error": "In our tests on eleven compounds of Cr to Ni, VASP's U, which acts on other orbitals than our DFT code's, gave the d states 1 to 9 points more of the valence edge, in one made the lowest empty state another band's, and moved the d states' centre up by up to 0.4 eV and the anion's p down by up to 0.6 in the five where those were compared, while another choice of orbitals often changes a share by 10 to 60% of itself."}, "notes": ["Our DFT code projects the states on free atoms' orbitals, made orthogonal by Löwdin's method, and our own script averages over energy, so counts and shares are approximate.", "A shell's centre is the mean energy of the middle 80% of its filled states, over all its element's atoms, and its marks are the means around their 10% and 90% points. Its count includes its share of the bonds, so a formally empty shell has one too.", "Energies are from the Fermi level, and states are counted down to −12 eV, or −17 for Cs 5p and I 5p. A shell may have gaps between its marks, so its centre is a mean and needn't be a level. Weight in a distant band can pull a mark far out, and the centre too.", "The U lowers the filled states of the shell that it acts on and raises the empty ones, so these figures depend on its size.", "Densities of states are of both spins, and are converged to about 5%, except beside narrow peaks and in dips. Those at the Fermi level are averaged over about 0.1 eV, so beside a steep edge they take in its tail.", "The empty d shell of Cs isn't projected on, though those of Ca, Sr and Ba are. So the other atoms' figures take in part of that weight, and can read up to about a fifth higher than they would beside one of those three.", "The rest of the states lies in shells that aren't named, such as most elements' outer s, or in no orbital, as between the atoms. Most metals' empty p shells aren't projected on, so their neighbours' counts and shares take in part of that weight.", "These states are calculated without spin–orbit coupling, which would split Cs 5p and I 5p.", "The remaining notes are on the crystal's structure and ground state.", "r²SCAN+U+rVV10 can choose the wrong magnetic order, or give one to a crystal that really has none."], "caution": "The crystal's structure or ground state is in some doubt; see the notes after the results.", "structure": {"cell": {"a": 7.278, "c": 30.532}, "sites": [["Cs", "3a", 0, 0, 0], ["Mg", "3b", 0, 0, 0.5], ["Mn", "6c", 0, 0, 0.2467], ["I", "6c", 0, 0, 0.334], ["I", "18f", 0.025, 0.3377, 0.5552]], "relaxed_in": "r²SCAN+U+rVV10 (U = 1.7 eV on Mn)", "starting_structure": "a calculated one from the Alexandria database"}, "values": {"filled_shells": {"Cs 5p": {"electrons_per_atom": 6.0, "centre_eV": -7.62, "lower_mark_eV": -7.7, "upper_mark_eV": -7.6}, "Mn 3d": {"electrons_per_atom": 5.3, "centre_eV": -3.77, "lower_mark_eV": -4.2, "upper_mark_eV": -1.5}, "I 5p": {"electrons_per_atom": 5.5, "centre_eV": -1.61, "lower_mark_eV": -3.4, "upper_mark_eV": -0.4}}, "states_at_the_fermi_level_per_eV_per_atom": 0.61, "mean_states_per_eV_per_atom_in_ranges_from_the_fermi_level": {"−1.5 to 0 eV": 1.29, "−0.3 to 0 eV": 0.64, "0 to 0.3 eV": 0.27, "0 to 1.5 eV": 0.055}, "shares_at_the_fermi_level_percent": {"I 5p": 93, "Mn 3d": 5, "the rest": 1}, "states_at_the_fermi_level_per_eV_per_atom_of_its_element": {"Mn 3d": 0.2, "I 5p": 0.86}}, "ground_state": {"method": "r²SCAN+U+rVV10", "program": "our DFT code", "energy_above_hull_meV_per_atom": 97, "magnetic_order": "ferromagnetic"}, "notes_on_the_results": {"notes": ["Within 1.5 eV of the Fermi level the density of states, per eV and atom and averaged over about 0.1 eV, is highest (1.72) at −0.50 eV. It stays above half of that from −2.33 to −0.33 eV, which reaches beyond those 1.5 eV. Within 1.5 eV of the Fermi level it is lowest (0.000) at the upper end of that range.", "The remaining notes are on the crystal's structure and ground state.", "The electrons with a U may settle in several states, and this is the lowest that a search found in this cell.", "The ground state's Fermi level lies about 0.2 eV below a gap of about 2.9 eV, with 1 hole between them for every 12 atoms.", "The crystal comes out as a metal with its U, which suits insulators: a U favours moments, and an order of charges or orbitals that would open a gap can be missed."]}, "run_times": {"this_property": ["Our DFT code, r²SCAN+U+rVV10 single point with density of states (12 atoms, 6×6×6 k-mesh, 11×11×11 k-mesh for the density of states, spin-polarised): 13 min on 16 vCPUs (Intel Xeon)."]}}